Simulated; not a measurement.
{"formula": "BaSr2Ag4", "space_group": "Immm", "property": "barrier to an atom's migration", "of": {"atom": "Ag", "mechanism": "interstitial", "path": "the easiest"}, "method": {"name": "r²SCAN in a supercell, on paths from nudged elastic bands in the learned potential PET-MAD", "program": "The DFT code, with UPET 0.3.1 and ASE 3.30 for the paths", "known_error": ""}, "notes": ["The barrier is the least energy, above the lowest form of one isolated interstitial, at which the hops that were found join into an endless path. The energy to make the interstitial, its binding to other defects, and zero-point motion are left out.", "The supercell has 63 atoms and repeats every 13.3 Å, with the crystal's lattice held. The interstitial is neutral, since the crystal is a metal.", "The potential's own figures, the hops' lengths, the neighbours at the saddle and the size corrections come from structures that the learned potential PET-MAD relaxed and DFT didn't. The potential was trained on r²SCAN.", "Each energy has its own size correction, for the strain between the defect and its periodic copies, which the potential finds in a cell of 315 atoms.", "An element's sites are numbered in the order in which the structure lists them.", "The search follows a limited number of forms and hops, and can miss a lower path.", "Fixed settings of the search for hops, unless a run says otherwise: BFGS relaxes the defect's forms to 0.015 eV/Å or for 150 steps, whichever comes first. Each hop is first relaxed halfway along, in up to 5 of the roomiest ways past the atoms in between. Only hops that may bear on a barrier, and a few more, get a band, by one of those ways. Another way gets one only if its middle lies below that band's top, so a lower way can be missed. A band starts with 5 to 9 images between its ends, and has springs of 1 eV/Å² and the improved tangent. FIRE moves it to 0.3 eV/Å or for 25 steps, and then, with its top image climbing and looser limits for the others, to 0.04 eV/Å or for 80 steps. A band that passes a resting place is split there. A top image that hasn't settled is then moved on its own, by BFGS. A hop is given up if its ends relax to other places, if over 0.12 eV/Å is left on its top image, or if an atom jumps over 2.2 Å between images. In a larger cell BFGS relaxes each form and saddle to 0.01 eV/Å or for 110 steps, with a saddle kept from moving along its unstable mode, or along its band if none is found. It counts as lost there if its fastest atom's distance to one of its 4 nearest neighbours changes by over 0.3 Å. Any band still running 120 minutes into the search is stopped, and so is any relaxation at 180 minutes.", "Fixed settings of the denser bands in PET-MAD: up to 12 hops that still have no saddle, and may decide the easiest path or the barrier that was asked for, get such bands from two starts, and keep the lower. Those have 7 to 35 images between their ends, whatever number the run has set, and springs of 5 eV/Å². FIRE moves them whole for up to 250 steps, and only then do their top images climb, by BFGS. They are given up 220 minutes into the search, and in this potential the search's other two limits on time are 180 minutes longer than usual.", "Fixed settings of DFT's correction of a hop: it takes up to 10 quasi-Newton steps, which start from the potential's force constants and move no atom over 0.2 Å. They end once the next is predicted to change the energy by under 0.02 eV, or 0.06 after the last that is allowed, and that change is added. A saddle whose first forces reach 0.15 eV/Å (rms) is also tested by a step off it, if any step is left."], "caution": "Some of these results are doubtful; see the notes after them.", "values": {"barrier_eV": 0.21, "path_crosses_the_crystal": "along a", "hops_calculated_in_DFT": [{"between": "form A and form B", "atoms_move_by_Å": [2.18, 1.31], "saddle_above_the_lowest_form_eV": 0.21}], "energy_above_the_lowest_form_eV": {"form A": 0.0, "form B": 0.11}, "neighbours_of_the_atom_that_moves_farthest": {"at_the_limiting_saddle": "2 Ag at 2.66 to 2.77 Å and 3 Sr at 2.91 to 3.21 Å", "nearest_other_atom_there": "Ba at 3.61 Å"}, "size_correction_in_the_barrier_eV": 0.02, "by_the_learned_potential_alone": {"barrier_eV": 0.24, "energies_along_the_limiting_hop_without_size_correction_eV": [0.0, 0.06, 0.13, 0.2, 0.22, 0.16, 0.11], "limiting_hop_bows_by_Å": 0.0}}, "structure": {"cell": {"a": 4.429, "b": 4.747, "c": 20.601}, "sites": [["Ba", "2a", 0, 0, 0], ["Sr", "4j", 0.5, 0, 0.3145], ["Ag", "4i", 0, 0, 0.4319], ["Ag", "4j", 0.5, 0, 0.1442]], "relaxed_in": "r²SCAN", "starting_structure": "a calculated one from the Alexandria database"}, "ground_state": {"method": "r²SCAN", "program": "dft", "energy_above_hull_meV_per_atom": 6, "magnetic_order": "none"}, "notes_on_the_results": {"notes": ["As the potential relaxes it, without DFT, the interstitial can rest in several forms. Form A is at (0.50, 0.50, 0.26), with 4 Ag at 2.89 to 3.13 Å and 4 Sr at 2.94 to 2.98 Å. Form B, which is 0.12 eV higher, is a pair of Ag atoms 2.63 Å apart, in place of one on a site of Ag2. Form C, which is 0.28 eV higher, is at (0.00, 0.00, 0.11), with 6 Ag at 2.68 to 3.11 Å, 1 Ba at 2.92 Å and 2 Sr at 3.07 Å. Form D, which is 0.55 eV higher, is at (0.00, 0.50, 0.00), with 4 Ag at 2.73 Å and 2 Ba at 2.92 Å.", "For the lowest interstitial, the limiting saddle and the other form, DFT's energy is that of a structure which the potential relaxed and DFT didn't, since DFT's forces on it were already small.", "On the potential's interstitial and saddle, r²SCAN found forces of 0.02 eV/Å (rms), for which the change from relaxing, under 0.02 eV, was only estimated.", "Of 19 candidate hops, the potential has a finished band for 11. The search dropped 4 of the 19 beforehand, for lying over about 5 eV halfway or for sliding to another resting place. With no correction for the cell's size, it has the limiting hop's top at 0.22 eV. The lowest hops that this calculation left to the potential are one from form B to form C, in which 2 atoms move together, by 1.31 and 1.26 Å, with its top at 0.32 eV; one from form A to form A, of 3.23 Å, at 0.54 eV; one from form D to form D, in which 2 atoms move together, by 2.60 and 2.60 Å, at 0.75 eV. Those with no finished band include one from form D to form D, of 4.43 Å along a, whose roughly relaxed middle lies at 0.65 eV.", "By the potential alone, on structures that it relaxed and with its size corrections, joining hops into one network in the ab plane takes 0.25 eV more than its own easiest path.", "Joining hops into one network in all three directions takes 0.76 eV, by a calculation that rests partly on structures which only the potential relaxed.", "In the supercell the potential has 0.22 eV for the saddle that limits its own easiest path, and on the same structures, with no atom moved, a second potential, PET-OMat, has 0.23 eV."]}, "run_times": {"this_property": ["The learned potential PET-MAD, relaxations and nudged elastic bands for an interstitial's hops, then single points of the smaller cell in PET-OMat (64 atoms, at least 11 paths, minima and saddles relaxed again with 316 atoms): 33 min on 16 vCPUs (AMD EPYC).", "The learned potential PET-MAD, finite-difference Hessian to precondition DFT's steps, 3 runs (64 atoms): 52 to 53 s each on 4 vCPUs (AMD EPYC), summing to 2.6 min.", "r²SCAN single point, 3 runs (64 atoms, 32 k-points): 49 to 93 s each on 16 vCPUs (AMD EPYC), summing to 3.5 min.", "Together these used 9.9 vCPU-hours."]}}